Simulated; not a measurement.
{"property": "how strain changes a hop's barrier", "host": "wurtzite BeO", "formula": "BeO", "defect": "F on a site of O paired with a vacancy of O", "symbol": "F_O–v_O", "method": "Plane-wave PAW DFT, in a supercell of 224 sites with one k-point away from Γ, Gaussian smearing of 0.01 eV and no symmetry, at 0 K and without vibrations, dispersion or spin–orbit coupling. The starts are the lowest form and the highest saddle of the lowest path for long-range travel that a search with elastic bands had found in r²SCAN, without strain and with an older build. That path keeps the vacancy within 3.8 Å of the guest. r²SCAN relaxed the atoms to 0.005 eV/Å without strain, and to 0.01 at each strain of the series. The saddle, to twice those forces, came from a minimum-mode search that tested its curvature and order once but not its ends, and was mostly followed by relaxations across that mode and our own Newton steps along it. HSE06 and PBEsol each moved the atoms again, without strain. Each method has its own lattice and elastic constants, and its cutoff's middle is 570 eV in r²SCAN, 510 eV in HSE06 and 510 eV in PBEsol. Each relaxed cell was searched for lower electronic states. A strained one starts from the unstrained structure and magnetic order, so another form may come lower under strain. Dipoles come from the stress less the perfect supercell's, averaged over the defect's own symmetry. Charged formation energies have Kumagai and Oba's correction, with r²SCAN's static permittivity and its slope in the strain. Their dipoles take the band edge's own slope, in place of the program's estimated offset. A barrier is a plain difference of energies.", "known_error": "This kind missed its check against measurements. The main methods missed five measured migration volumes, all small, by 93% of their mean size on average. Only one was in a host with a gap, germanium, where r²SCAN has the right sign but over twice the size. No saddle's anisotropy was checked. A migration volume can depend on the supercell's size, mostly in oxides and Ge. In r²SCAN a larger supercell changed 13 of 77 migration volumes by over 10% and 0.5 Å³, with a median of 19% among those. Ten of them were among the 32 in oxides, and two among the five in Ge.", "definitions": "Strain and stress are positive in tension. The conventional cell's a lies along x and its b in the plane of x and y, and tensors are listed as xx, yy, zz, yz, xz and xy. The elastic dipole is minus the formation energy's slope in the strain, with the atoms' chemical potentials fixed. The relaxation volume is that energy's slope in the pressure, where 1 Å³ is 6.24 meV/GPa. It's the crystal's change of volume at a fixed number of sites. An atom's listed neighbours are only its nearest, and may leave out bonds that are over about a tenth longer. So these volumes and the series leave out the new site that a vacancy's atom may take elsewhere, which its formation volume and enthalpy would include. A charged defect's values depend on where its electrons go, and have the Fermi level tied to the valence band's top unless they name the conduction band. Where a strain splits either edge, dipoles and slopes take its mean. The barrier is the saddle's energy over the lowest form's, which needn't lie beside it, and leaves out the defect's formation. The migration dipole is the saddle's less the mean over the lowest form's orientations, and a positive migration volume means that pressure raises the barrier. Under biaxial strain the crystal is a film on the named plane with a free face, and under uniaxial stress a bar along the named direction with free sides, both by linear elasticity. Planes or directions that are alike in r²SCAN are listed apart where another method tells them apart. They may be alike only by chance. Otherwise that method's state has less symmetry, or a slight distortion was averaged away in r²SCAN, and then which of them is singled out is arbitrary. Slopes are for the printed orientation under each equivalent plane or direction. The series takes at each sign the one that lowers the energy most, as if the defect could turn, and does so for the form and the saddle separately, so it gives the easiest copy of this hop, which needn't be enough for long-range travel. The barrier's slopes hold only while a strain splits the lowest form's orientations by less than kT.", "notes": ["Another saddle on the path lay within 0.15 eV of this one, and could become the highest under strain.", "Another form lay within 0.15 eV of the lowest, and could fall below it under strain.", "This charge needn't be the stable one at a given Fermi level.", "Without strain, one such path runs only within one plane, or any equivalent one, and the search found none as low that spreads further.", "In r²SCAN the search for lower electronic states lowered the saddle by 0.38 eV, and the values are for that lower state."], "host_crystal": {"space_group": "P6_3mc", "a_b_c_Å": {"r²SCAN": [2.691, 2.691, 4.371], "HSE06": [2.684, 2.684, 4.357], "PBEsol": [2.692, 2.692, 4.371]}, "volume_per_atom_Å3": {"r²SCAN": 6.85, "HSE06": 6.8, "PBEsol": 6.86}, "bulk_modulus_GPa": {"r²SCAN": 225, "HSE06": 228, "PBEsol": 217}, "elastic_constants_in_r²SCAN_GPa": {"C11": 462, "C12": 125, "C13": 87, "C33": 501, "C44": 149, "C66": 168}, "band_gap_eV": {"r²SCAN": 8.56, "HSE06": 9.65, "PBEsol": 7.52}, "gap_under_pressure_meV_per_GPa": {"r²SCAN": 49.3, "HSE06": 50.0, "PBEsol": 48.1}}, "lowest_form": {"charge": 1, "net_spin_μB": 0, "structure_in_r²SCAN": {"point_group_within_0.1_Å": "m", "in_words": "One F has 3 Be at 1.75 to 1.76 Å and 1 Be at 2.09 Å, and lies on a site of O, which in the perfect crystal has 4 neighbours at a mean 1.65 Å. A site of O, which in the perfect crystal has 4 neighbours at a mean 1.65 Å, is empty, with 1 Be at 1.45 Å and 3 Be at 1.62 to 1.68 Å from its middle. The host's other largest moves are Be by 0.38 Å.", "nearest_atoms_Å": ["F -0.67 0.39 1.13", "Be -0.58 0.33 -0.96", "Be 2.00 0.39 -0.61", "Be 0.66 -1.92 -0.61", "Be 0.69 -0.40 -2.81", "Be 0.78 -0.45 1.63", "Be -2.13 -0.46 1.65", "Be -0.67 2.08 1.65"]}, "Bader_charges_and_volumes_in_r²SCAN": "F -0.95 e and 11.1 Å³; the perfect host's Be +1.76 e and 1.4 Å³; the perfect host's O -1.76 e and 12.3 Å³", "elastic_dipole_eV": {"r²SCAN": [-2.7, -2.1, 5.6, 0.2, -0.3, 0.5], "HSE06": [-2.6, -2.1, 5.4, 0.2, -0.3, 0.5], "PBEsol": [-2.7, -2.2, 5.3, 0.2, -0.3, 0.4]}, "relaxation_volume_Å3": {"r²SCAN": 0.2, "HSE06": 0.2, "PBEsol": 0.1}, "relaxation_volume_with_the_Fermi_level_at_the_conduction_band_Å3": {"r²SCAN": 8.1, "HSE06": 8.2, "PBEsol": 7.8}}, "saddle": {"charge": 1, "net_spin_μB": 0, "structure_in_r²SCAN": {"point_group_within_0.1_Å": "m", "in_words": "One F has 2 Be at 1.57 to 1.70 Å, and lies 0.36 Å from a site of O, which in the perfect crystal has 4 neighbours at a mean 1.65 Å. One O lies between the sites, with 1 Be at 1.52 Å and 2 Be at 1.70 to 1.71 Å. A site of O, which in the perfect crystal has 4 neighbours at a mean 1.65 Å, is empty, with 1 Be at 1.45 Å and 3 Be at 1.73 to 1.76 Å from its middle. A site of O, which in the perfect crystal has 4 neighbours at a mean 1.65 Å, is empty, with 1 Be at 1.45 Å and 3 Be at 1.75 to 1.76 Å from its middle. The largest moments, in μB, are 0.22 on Be, -0.22 on Be, 0.13 on Be and -0.12 on Be.", "nearest_atoms_Å": ["F -1.64 -0.94 -0.08", "O 0.27 0.15 0.02", "Be 0.20 -1.45 0.58", "Be -1.16 0.90 0.58", "Be 1.45 0.83 0.69", "Be -2.86 -1.65 0.59", "Be -1.38 -0.80 -1.75", "Be 1.32 -0.74 -1.72", "Be 0.02 1.51 -1.72", "Be -0.01 3.22 0.60", "Be 2.79 -1.62 0.60"]}, "Bader_charges_and_volumes_in_r²SCAN": "F -0.94 e and 10.2 Å³; O -2.01 e and 14.4 Å³", "elastic_dipole_eV": {"r²SCAN": [5.7, 2.5, 10.3, 2.0, 3.4, 2.7], "HSE06": [5.9, 2.7, 10.3, 1.9, 3.4, 2.8], "PBEsol": [5.6, 1.2, 9.2, 0.8, 3.4, 2.5]}, "relaxation_volume_Å3": {"r²SCAN": 4.4, "HSE06": 4.4, "PBEsol": 3.9}, "relaxation_volume_with_the_Fermi_level_at_the_conduction_band_Å3": {"r²SCAN": 12.3, "HSE06": 12.4, "PBEsol": 11.6}}, "hop": {"largest_moves_between_its_ends": "O by (1.3, -2.3, 0.0) Å", "barrier_eV": {"r²SCAN": 4.45, "HSE06": 4.59, "PBEsol": 4.34}, "migration_dipole_eV": {"r²SCAN": [8.1, 4.9, 4.6, 2.0, 3.4, 2.7], "HSE06": [8.2, 5.0, 4.9, 1.9, 3.4, 2.8], "PBEsol": [8.1, 3.6, 3.8, 0.8, 3.4, 2.5]}, "migration_volume_Å3": {"r²SCAN": 4.2, "HSE06": 4.3, "PBEsol": 3.8}, "slopes_of_the_barrier": {"meV_per_%_of_biaxial_strain": {"(0 0 1)": {"r²SCAN": -114, "HSE06": -115, "PBEsol": -103}}, "meV_per_%_of_strain_under_uniaxial_stress": {"[1 0 0]": {"r²SCAN": -63, "HSE06": -63, "PBEsol": -66}, "[1 1 0]": {"r²SCAN": -63, "HSE06": -63, "PBEsol": -52}, "[0 1 0]": {"r²SCAN": -4, "HSE06": -3, "PBEsol": 3}}}, "classical_rates_with_an_assumed_prefactor_of_1e13_per_s": {"at_400_°C": {"log10_of_hops_per_s": {"r²SCAN": -20.3, "HSE06": -21.4, "PBEsol": -19.5}, "factor_at_1_GPa_of_pressure": {"r²SCAN": 0.64, "HSE06": 0.63, "PBEsol": 0.66}, "range_of_the_methods_in_decades": 1.9}}}, "agreement_of_the_methods": "Each of the defect's volumes and slopes has 3 methods. Of the 7 that aren't close to zero, they agree on every sign, and their range is a median 10% of the largest size.", "series_in_r²SCAN": {"hydrostatic_pressure": {"volume_change_%": [-1.5, 0.0, 1.5], "pressure_GPa": [3.47, 0.0, -3.27], "lowest_form": {"mean_distance_from_F_to_its_3_nearest_Be_Å": [1.753, 1.761, 1.768], "mean_distance_from_an_empty_site_of_O_to_its_neighbours_Å": [1.577, 1.593, 1.609]}, "saddle": {"mean_distance_from_F_to_its_2_nearest_Be_Å": [1.631, 1.634, 1.636], "mean_distance_from_an_empty_site_of_O_to_its_neighbours_less_any_that_has_left_its_site_Å": [1.66, 1.675, 1.691]}, "barrier_eV": [4.537, 4.45, 4.36]}, "biaxial_strain_on_(0 0 1)": {"strain_%": [-2.0, -1.0, 0.0, 1.0, 2.0], "stress_GPa": [-12.19, -5.82, 0.0, 5.32, 10.16], "volume_change_per_unit_strain": 1.65, "lowest_form": {"mean_distance_from_F_to_its_3_nearest_Be_Å": [1.715, 1.737, 1.761, 1.788, 1.82], "mean_distance_from_an_empty_site_of_O_to_its_neighbours_Å": [1.558, 1.575, 1.593, 1.611, 1.631]}, "saddle": {"mean_distance_from_F_to_its_2_nearest_Be_Å": [1.627, 1.63, 1.634, 1.637, 1.64], "mean_distance_from_an_empty_site_of_O_to_its_neighbours_less_any_that_has_left_its_site_Å": [1.651, 1.663, 1.675, 1.688, 1.7]}, "barrier_eV": [4.689, 4.567, 4.45, 4.339, 4.238]}, "uniaxial_stress_along_[1 0 0]_unless_another_is_named": {"strain_%": [-1.0, 0.0, 1.0], "stress_GPa": [-4.33, 0.0, 4.08], "volume_change_per_unit_strain": 0.62, "lowest_form": {"direction": ["[1 0 0]", null, "[1 1 0]"], "mean_distance_from_F_to_its_3_nearest_Be_Å": [1.751, 1.761, 1.769], "mean_distance_from_an_empty_site_of_O_to_its_neighbours_Å": [1.587, 1.593, 1.6]}, "saddle": {"direction": ["[0 1 0]", null, "[1 0 0]"], "mean_distance_from_F_to_its_2_nearest_Be_Å": [1.638, 1.634, 1.64], "mean_distance_from_an_empty_site_of_O_to_its_neighbours_less_any_that_has_left_its_site_Å": [1.67, 1.675, 1.68]}, "barrier_eV": [4.457, 4.45, 4.388]}}, "run_times": ["r²SCAN relaxation and search for lower states of the perfect supercell, in the DFT code (224 atoms): 176 s on 8 vCPUs (AMD EPYC).", "r²SCAN relaxation and search for lower states, in the DFT code (223 atoms): 151 s on 8 vCPUs (AMD EPYC 9755).", "r²SCAN relaxations and searches for lower states under strain of the perfect supercell, in the DFT code, 5 runs (224 atoms): 192 to 613 s each on 8 vCPUs (AMD EPYC).", "r²SCAN relaxations and searches for lower states under strain, in the DFT code (223 atoms): 807 s on 8 vCPUs (AMD EPYC 9755).", "r²SCAN saddle search and search for lower states, in the DFT code (223 atoms): 2,452 s on 8 vCPUs (AMD EPYC 9755).", "r²SCAN saddle searches and searches for lower states under strain, in the DFT code (223 atoms): 1,515 s on 8 vCPUs (AMD EPYC 9755).", "HSE06 relaxation and search for lower states of the perfect supercell, in the DFT code (224 atoms): 24 s on one H200.", "HSE06 relaxation and search for lower states, in the DFT code (223 atoms): 42 s on one H100.", "HSE06 saddle search and search for lower states, in the DFT code (223 atoms): 32 s on one H100.", "PBEsol relaxation and search for lower states of the perfect supercell, in the DFT code (224 atoms): 72 s on 8 vCPUs (AMD EPYC).", "PBEsol relaxation and search for lower states, in the DFT code (223 atoms): 83 s on 8 vCPUs (AMD EPYC 9755).", "PBEsol saddle search and search for lower states, in the DFT code (223 atoms): 1,463 s on 8 vCPUs (AMD EPYC 9755)."]}